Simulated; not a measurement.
{"formula": "In4GeS4", "space_group": "Pa-3", "property": "elastic stiffness", "method": {"name": "r²SCAN, from the stresses under strains of about 1% with the atoms relaxed, at 0 K", "program": "dft", "known_error": "In our tests of r²SCAN on semiconductors and insulators without moments, the bulk modulus was typically 6% from the measured one (167 crystals), and the shear modulus 4%, mostly too high (57)."}, "notes": ["The constants are the independent ones, in Voigt's notation.", "The first three moduli are a polycrystal's, as Hill's means of Reuss's and Voigt's bounds, and they give the sound speeds and the Debye temperature. The hydrostatic bulk modulus is a single crystal's, in the limit of zero pressure. The minimum conductivity is Cahill's estimate of what vibrations alone would carry in the same solid fully disordered, at high temperature, and isn't the crystal's.", "An elastically stable crystal can still have unstable vibrations.", "The remaining notes are on the crystal's structure and ground state.", "The gap in r²SCAN is typically 20 to 30% too narrow, by our tests."], "values": {"bulk_modulus_GPa": 32.8, "shear_modulus_GPa": 19.4, "young_modulus_GPa": 48.7, "poisson_ratio": 0.25, "elastically_stable": true, "elastic_constants_GPa": {"C11": 50.8, "C12": 23.8, "C44": 24.8}, "density_g_per_cm3": 4.71, "hydrostatic_bulk_modulus_GPa": 32.8, "bulk_modulus_bounds_GPa": [32.8, 32.8], "shear_modulus_bounds_GPa": [18.6, 20.3], "universal_anisotropy_index": 0.46, "bulk_over_shear_modulus": 1.69, "young_moduli_along_x_y_z_GPa": [35.6, 35.6, 35.6], "linear_compressibilities_along_x_y_z_per_TPa": [10.2, 10.2, 10.2], "longitudinal_sound_speed_km_per_s": 3.53, "transverse_sound_speed_km_per_s": 2.03, "mean_sound_speed_km_per_s": 2.26, "debye_temperature_K": 227, "minimum_lattice_thermal_conductivity_W_per_m_K": 0.48}, "structure": {"cell": {"a": 12.304}, "sites": [["In", "8c", 0.2237, 0.2237, 0.2237], ["In", "24d", 0.0355, 0.5603, 0.7256], ["Ge", "8c", 0.1009, 0.1009, 0.1009], ["S", "8c", 0.4234, 0.4234, 0.4234], ["S", "24d", 0.0771, 0.7464, 0.1691]], "relaxed_in": "r²SCAN", "starting_structure": "a measured one from the Crystallography Open Database"}, "ground_state": {"method": "r²SCAN", "program": "dft", "energy_above_hull_meV_per_atom": 0, "magnetic_order": "none"}, "run_times": {"this_property": ["r²SCAN relaxation in a fixed cell for the elastic constants, 3 runs (72 atoms, 3×3×3 k-mesh): from 35 s (3 steps) to 2.1 min (5 steps) on 16 vCPUs (AMD EPYC), summing to 4.8 min."]}}